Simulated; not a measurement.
{"material": "amorphous Ge₂₅Sb₁₆Se₅₉", "family": "infrared chalcogenide glasses", "design": {"base": "Se", "second": "Sb", "second_percent": 16, "third": "Ge", "third_percent": 25, "fourth": null, "fourth_percent": 0}, "nominal_atomic_percent": {"Ge": 25.0, "Sb": 16.0, "Se": 59.0}, "method": "One cell of this glass, which learned potentials quenched from the melt and DFT then relaxed. One cell's values scatter about the glass's. The melts were cooled under a load, which was chosen to bring six trial glasses near their measured densities. So fast a quench leaves more disorder than a real glass has, and the composition may really crystallise or unmix. VASP then calculated the cells in r²SCAN+rVV10 at one k-point, without spin. A cell counts as relaxed if no force is over 0.15 eV/Å. A learned potential proposes how the ions follow a strain or a field, and directions in which it slides are pinned. That can leave one cell's modulus a fifth too high. The moduli are Voigt's averages, an upper bound. Neighbours are counted within 0.4 Å of the sum of their covalent radii but not across four-membered rings, and their means are over the atoms. The mean bond length averages each kind of bond's median. The formation energy is from the elements' crystals and molecules, whose runs had their own cutoff and k-meshes, with no correction. The electrons' responses are plain r²SCAN's. The spectrum is of independent electrons on a finer mesh, with the empty bands raised by HSE06's shift. Tauc's line is fitted where α is 100,000 to 400,000 per cm. The index is at 1550 nm, from that spectrum alone. The index leaves out the defects' absorption, below the Tauc gap or under 0.25 eV in r²SCAN. A nearly gapless cell's index can be a fifth from the others'.", "check_against_measurements": {"summary": "Against measurements on chalcogenide films and glasses, this method's mean error, and its root-mean-square error in a change, were: density 3% low and 4% (32 cases, and 1 with no value); Young's modulus 14% low and 20% (32 cases); index 7% high and 11% (18 cases); dielectric constant κ 4% high and 24% (8 cases, and 2 with no value); Tauc gap 22% low and 29% (27 cases). Over amorphous materials of all sorts, they were 1% high and 2% for 50 bond lengths, and 1% high and 13% for 53 coordination numbers. Between like materials the Tauc gap did no better than predicting no change. There were too few cases to judge dielectric constant κ. No formation energy or thermal conductivity was compared.", "properties": {"density": {"bar": "met", "least_change_taken_as_resolved": "10%"}, "Young's modulus": {"bar": "missed, with an error in a change of 20%, against a bar of 13% and 44% for predicting no change", "least_change_taken_as_resolved": "22%"}, "refractive index": {"bar": "missed, with an error in a change of 11%, against a bar of 3.5% and 22% for predicting no change", "least_change_taken_as_resolved": "13%"}, "mean bond length": {"bar": "missed, with an error in a change of 2.7% among films, against a bar of 2% and 22% for predicting no change", "least_change_taken_as_resolved": "4%"}, "mean coordination number": {"bar": "missed, with an error in a change of 13% (15% among films), against a bar of 10% and 69% for predicting no change", "least_change_taken_as_resolved": "17%"}}, "failed": {"Tauc gap, between like materials": "an error in a change of 29%, against a bar of 9% and 24% for predicting no change"}}, "atoms_in_the_cell": {"Ge": 25, "Sb": 16, "Se": 59}, "density_g_per_cm3": 4.792, "youngs_modulus_gpa": 23.403, "mean_coordination": 2.68, "mean_bond_length_angstrom": 2.488, "formation_energy_ev_per_atom": -0.19, "static_dielectric_constant": 16.615, "refractive_index": 2.984, "tauc_gap_ev": 1.373, "bulk_modulus_gpa": 18.06, "shear_modulus_gpa": 9.113, "electronic_dielectric_constant": 8.413, "hse06_gap_between_levels_at_gamma_ev": 1.508, "failures": [], "structure_from_the_learned_potential": {"cubic_cell_side_angstrom": 14.339, "positions_angstrom": {"Ge": [[5.171, 10.266, 12.918], [2.055, 12.405, 14.164], [7.229, 3.891, 9.665], [9.414, 5.85, 11.879], [14.115, 3.05, 6.915], [9.28, 0.946, 3.026], [10.014, 0.296, 6.349], [5.344, 10.988, 5.834], [2.707, 8.657, 7.065], [10.871, 9.302, 3.304], [2.06, 0.923, 5.012], [10.445, 3.468, 0.327], [12.642, 1.294, 2.115], [12.104, 7.171, 6.069], [5.978, 6.281, 2.782], [13.989, 6.838, 13.402], [8.023, 0.958, 9.108], [0.649, 4.18, 0.602], [2.518, 11.251, 3.492], [3.104, 7.383, 14.033], [13.357, 13.628, 7.294], [0.02, 8.781, 4.123], [8.591, 0.535, 13.962], [5.151, 10.605, 9.204], [4.301, 4.279, 1.175]], "Sb": [[8.044, 9.0, 0.888], [6.002, 1.978, 3.996], [1.774, 6.401, 9.435], [8.683, 7.264, 5.176], [10.647, 7.908, 9.563], [12.413, 14.196, 13.006], [4.212, 5.194, 10.511], [5.14, 14.227, 0.46], [13.02, 12.763, 4.743], [3.979, 3.869, 6.63], [12.561, 9.469, 11.073], [3.077, 2.824, 9.199], [9.673, 11.939, 9.31], [0.986, 13.454, 10.607], [0.278, 9.83, 6.612], [7.68, 9.758, 8.544]], "Se": [[7.118, 11.144, 13.975], [3.069, 14.339, 13.243], [9.861, 2.211, 4.92], [5.925, 1.894, 9.713], [2.942, 4.547, 13.639], [14.112, 0.958, 0.312], [4.109, 1.929, 2.059], [12.137, 8.342, 13.354], [1.706, 3.442, 5.272], [11.567, 0.707, 8.103], [7.611, 4.312, 11.951], [4.784, 11.865, 11.183], [10.409, 12.688, 5.151], [8.524, 13.733, 10.819], [10.341, 5.637, 6.378], [5.223, 7.979, 12.509], [7.251, 14.066, 3.318], [3.199, 9.118, 9.364], [7.851, 14.045, 7.145], [1.62, 12.007, 5.526], [6.432, 5.177, 0.718], [6.107, 8.633, 2.654], [13.627, 1.03, 11.047], [4.742, 8.704, 5.884], [10.688, 11.21, 11.614], [11.129, 9.386, 5.712], [13.709, 4.568, 12.835], [0.42, 6.589, 1.252], [11.207, 5.508, 10.387], [9.241, 2.982, 8.757], [0.647, 3.909, 9.177], [4.848, 11.857, 3.66], [2.154, 8.948, 3.042], [9.28, 10.792, 2.363], [7.676, 10.748, 6.108], [4.579, 1.108, 5.96], [0.941, 0.794, 7.422], [13.855, 12.013, 8.995], [8.74, 8.037, 11.483], [13.308, 7.537, 8.02], [12.032, 3.592, 2.079], [3.415, 10.504, 0.2], [13.486, 6.555, 4.26], [4.48, 12.271, 7.628], [1.368, 12.827, 2.073], [6.372, 1.278, 13.089], [8.452, 2.505, 1.399], [7.189, 5.244, 4.538], [0.211, 11.944, 12.672], [2.36, 6.273, 6.843], [10.061, 5.737, 14.199], [13.47, 1.005, 4.312], [10.492, 1.979, 12.78], [3.719, 5.547, 3.096], [9.962, 7.149, 2.893], [1.46, 7.837, 12.225], [6.033, 5.617, 8.588], [10.924, 14.022, 1.829], [12.988, 9.871, 2.46]]}}, "structure_relaxed_by_dft": {"cubic_cell_side_angstrom": 14.291, "positions_angstrom": {"Ge": [[5.164, 10.231, 12.838], [2.153, 12.373, 13.992], [7.204, 3.826, 9.856], [9.421, 5.846, 11.936], [13.981, 3.054, 6.777], [9.719, 0.982, 3.283], [9.663, 0.368, 6.515], [5.248, 11.007, 5.761], [2.544, 8.687, 6.928], [10.732, 9.271, 3.227], [1.941, 0.856, 4.919], [10.542, 3.405, 0.361], [12.88, 1.102, 1.853], [12.004, 7.168, 6.013], [5.826, 6.368, 2.886], [14.099, 6.812, 13.3], [7.84, 0.808, 9.428], [0.779, 4.097, 0.489], [2.466, 11.262, 3.364], [3.26, 7.26, 14.012], [13.173, 13.596, 7.259], [14.25, 8.745, 4.003], [8.724, 0.507, 14.284], [5.034, 10.485, 9.133], [4.394, 4.17, 1.204]], "Sb": [[7.918, 8.973, 0.846], [6.404, 2.026, 4.073], [1.713, 6.441, 9.345], [8.584, 7.319, 5.229], [10.553, 7.95, 9.529], [12.473, 14.129, 12.946], [4.164, 5.182, 10.37], [5.176, 14.214, 0.637], [12.861, 12.713, 4.705], [3.966, 3.717, 6.504], [12.569, 9.452, 10.966], [2.951, 2.8, 9.108], [9.572, 11.881, 9.407], [0.991, 13.417, 10.474], [0.143, 9.862, 6.465], [7.582, 9.668, 8.478]], "Se": [[7.112, 11.139, 13.847], [3.279, 14.212, 13.069], [8.91, 2.362, 5.447], [5.786, 1.894, 9.957], [3.144, 4.537, 13.538], [0.058, 1.084, 0.013], [4.104, 1.943, 2.1], [12.254, 8.317, 13.254], [1.654, 3.388, 5.161], [11.439, 0.764, 8.076], [7.557, 4.383, 12.127], [4.697, 11.791, 11.085], [10.23, 12.937, 5.003], [8.424, 13.516, 11.09], [10.254, 5.628, 6.343], [5.29, 7.942, 12.427], [7.388, 14.114, 3.119], [2.944, 9.139, 9.26], [7.722, 13.688, 7.532], [1.474, 11.997, 5.391], [6.503, 5.228, 0.924], [5.993, 8.713, 2.657], [13.708, 1.085, 10.866], [4.61, 8.727, 5.798], [10.699, 11.109, 11.677], [10.998, 9.39, 5.638], [13.849, 4.55, 12.651], [0.508, 6.496, 1.221], [11.061, 5.5, 10.253], [9.206, 2.752, 9.144], [0.561, 3.949, 8.986], [4.754, 11.998, 3.648], [2.061, 8.952, 2.874], [9.206, 10.792, 2.244], [7.591, 10.75, 6.053], [4.798, 1.213, 6.004], [0.828, 0.781, 7.319], [13.676, 11.956, 8.914], [8.766, 8.054, 11.53], [13.218, 7.549, 7.969], [12.221, 3.404, 2.046], [3.434, 10.441, 0.193], [13.364, 6.524, 4.177], [4.317, 12.181, 7.6], [1.376, 12.839, 1.92], [6.526, 1.269, 13.285], [8.642, 2.574, 1.514], [6.866, 5.419, 4.801], [0.302, 11.867, 12.537], [2.199, 6.348, 6.743], [10.324, 5.695, 14.152], [13.552, 0.943, 4.191], [10.525, 1.907, 12.795], [3.611, 5.492, 3.045], [9.755, 7.123, 2.868], [1.652, 7.82, 12.194], [6.119, 5.49, 8.567], [11.442, 13.629, 1.45], [12.853, 9.808, 2.36]]}}, "run_times": ["melt and quench on a learned NEP in LAMMPS, and an anneal on PET-MAD-S 1.6, 6 runs (100 atoms): 835 to 987 s each on 4 vCPUs (AMD EPYC, Intel Xeon).", "r²SCAN+rVV10 relaxation in VASP, 6 runs (100 atoms): 847 to 1,457 s each on 16 vCPUs (AMD EPYC, Intel Xeon).", "r²SCAN response to a field in VASP, with no result: 80 s on 16 vCPUs (AMD EPYC).", "r²SCAN+rVV10 elastic constants in VASP, 6 runs (100 atoms): 608 to 1,403 s each on 16 vCPUs (AMD EPYC, Intel Xeon).", "HSE06 levels in VASP, 4 runs (100 atoms): 150 to 222 s each on 16 vCPUs (Intel Xeon).", "r²SCAN optical spectrum in VASP, 4 runs (100 atoms): 374 to 607 s each on 16 vCPUs (AMD EPYC, Intel Xeon).", "r²SCAN response to a field in VASP, 3 runs (100 atoms): 1,102 to 2,375 s each on 16 vCPUs (AMD EPYC, Intel Xeon).", "r²SCAN+rVV10 force constants in VASP, 3 runs (100 atoms): 391 to 845 s each on 16 vCPUs (AMD EPYC, Intel Xeon)."]}